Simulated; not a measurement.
{"material": "amorphous SiO₂/largely crystalline HfO₂ with an oxide layer of Po", "family": "dipole layers between amorphous silica and largely crystalline hafnia", "design": {"dopant": "Po", "codopant": null, "share": 50}, "added_cations_1e14_per_cm2": {"Po": 7.26}, "method": "Learned potentials made this structure. NEP89 quenched the two films, and PET-MAD relaxed them, and then, with every mass set to 25 u, melted the middle of the stack at 5000 K, held it at 3200 K for 4.5 ps, cooled it to 1400 K in 9 ps and then to 100 K, and relaxed it. r²SCAN at 500 eV (PAW, Γ point, dipole correction) then relaxed it for up to 12 steps, towards 0.12 eV/Å. Atoms tagged 0 stayed where the potentials put them, and those tagged 2 moved as one body. The undoped stacks' and crystalline oxides' values were calculated beforehand in the DFT code, with the same PAW files. A threshold shift is the vacuum step of a blank, which is the same stack with a layer of HfO₂, less this stack's.", "check_against_measurements": "This method missed its check: for six elements, differences between mean shifts were 0.32 V off, where 0.25 was allowed and predicting no change gives 0.44. That supports a large change's direction, and not its size. The other quantities are unchecked. No measured shift was compared for Po.", "limits": "There is no silicon channel, gate metal or fixed charge, and the layer was put at the interface by hand. The potentials have no explicit long-range electrostatics. PET-MAD's energies favour large dipoles more than r²SCAN's do, so it probably exaggerates differences between layers. The slab's free faces can set its gap. The melt's height is fixed by an assumed volume for each oxide, which the added thickness mostly repeats.", "note": "This is one small glass. Its step scatters from glass to glass by 0.6 to 1.2 V, depending on the layer, so only the mean of many is a prediction. A state's shares are as the DFT code divides it among the atoms, and another division would give other shares.", "zero_of_the_shifts": "The blank only adds HfO₂ to HfO₂, which should shift nothing, yet its vacuum step lies 0.26 ± 0.05 V from that of the stack with no layer, for an unknown cause. So the zero of these shifts is unsure by about that much, and those from the blank were mostly more negative than the measured ones.", "threshold_shift_of_all_cells_V": {"mean": -0.785, "standard_error": 0.059, "cells": 126, "mean_from_the_stack_with_no_layer": -0.517}, "r2SCAN": {"vacuum_step_hafnia_less_silica_eV": -1.359, "slab_gap_eV": 3.024, "highest_filled_state_shares": {"O": 0.89, "Si": 0.02, "Hf": 0.01, "Po": 0.08}, "lowest_empty_state_shares": {"O": 0.49, "Si": 0.02, "Hf": 0.04, "Po": 0.45}, "threshold_shift_V": -0.225, "largest_force_left_eV_per_angstrom": 0.302, "dopants": {"Po": {"effective_coordination_number": 4.29, "oxygen_bond_angstrom": 2.12, "share_of_its_oxygens_on_Si": 0.33, "share_of_its_oxygens_on_Hf": 0.52}}, "Si_O_Si_bridges": 43, "oxygens_on_one_Si": 11, "O_O_bonds": 0}, "structure_from_the_learned_potentials": {"cell_angstrom": [10.5, 10.5, 30.0], "elements": "O O Si O O O O Si O O O Si O O O Si O Si Si O O O O O O O Si O Si Si O O O Si O O Si O Si O Si O O O O Si O O Si O Si O O O O Si O O Si O O Si Si O O Si Si O Si Si O O O Hf O Hf O Hf Hf Hf Hf Hf O O O O O Hf O O O O O O O Hf O Hf O Hf O Hf O O Hf O Hf O Hf O O O Hf O O O O Hf O O O O O Hf O Hf Hf O O O Hf O Hf O O O O Hf O Hf O O O O Po O O Po O O O Po Po O Po O O O Po O O O O O Po O O Po", "tags": "011101100111100111110100110110010101000001100110000011000111101100001101111222121222221211121211222122211122121111222122121211211211111122222121111111111111111111111111", "positions_angstrom": [[8.967, 6.445, 8.502], [6.343, 3.448, 13.332], [2.869, 3.157, 12.064], [4.726, 6.785, 10.054], [9.405, 0.626, 8.388], [5.652, 7.041, 12.52], [10.28, 8.482, 13.57], [9.169, 3.607, 6.633], [5.308, 5.463, 5.674], [5.69, 9.887, 15.582], [5.888, 8.921, 10.632], [6.895, 7.584, 13.371], [1.221, 7.773, 11.268], [7.286, 8.563, 8.266], [1.901, 3.538, 7.915], [2.256, 9.013, 11.442], [8.018, 0.049, 10.727], [2.101, 4.367, 9.314], [9.415, 10.45, 9.846], [2.617, 9.673, 10.011], [4.008, 9.13, 7.755], [3.719, 4.582, 9.264], [6.119, 5.39, 8.107], [0.86, 5.498, 9.176], [5.69, 0.523, 11.907], [1.708, 4.31, 18.765], [3.455, 10.267, 8.75], [6.694, 4.978, 11.198], [0.936, 9.568, 14.05], [6.698, 5.622, 6.555], [3.082, 10.198, 5.593], [0.016, 0.739, 10.707], [2.336, 0.606, 7.926], [6.782, 9.903, 11.547], [7.866, 4.524, 6.208], [3.458, 1.76, 11.436], [9.377, 0.523, 6.761], [7.292, 7.122, 6.2], [1.704, 3.716, 6.312], [3.676, 7.601, 5.459], [1.979, 0.696, 6.332], [1.724, 9.972, 12.658], [1.85, 8.938, 15.192], [3.804, 6.419, 7.639], [4.608, 0.813, 9.273], [5.853, 8.411, 16.197], [4.196, 4.244, 11.838], [8.884, 2.026, 6.309], [8.414, 7.812, 9.176], [9.402, 3.874, 8.218], [4.685, 5.792, 8.83], [0.396, 0.261, 6.184], [1.894, 3.791, 10.816], [3.332, 3.239, 13.706], [2.661, 4.949, 5.75], [9.754, 5.168, 9.123], [0.123, 4.007, 5.951], [3.664, 8.426, 11.948], [5.741, 3.844, 11.825], [1.317, 2.496, 12.804], [7.808, 7.285, 10.585], [7.172, 8.71, 6.632], [7.976, 5.882, 11.362], [5.881, 2.678, 10.696], [8.358, 9.813, 6.263], [4.127, 9.036, 6.138], [3.829, 6.07, 6.056], [2.122, 2.226, 5.756], [4.943, 7.776, 11.268], [4.879, 1.41, 10.781], [5.762, 9.239, 5.966], [9.599, 8.854, 9.534], [9.295, 3.638, 12.898], [7.388, 2.733, 18.41], [7.475, 1.041, 17.02], [3.856, 9.311, 23.006], [0.355, 5.43, 24.486], [2.103, 1.474, 24.109], [3.948, 8.426, 18.886], [7.352, 4.067, 23.016], [5.764, 5.352, 20.428], [2.105, 6.726, 24.114], [9.094, 5.477, 22.534], [7.356, 7.874, 24.541], [9.092, 0.226, 22.523], [0.354, 7.872, 24.536], [3.85, 9.576, 20.831], [0.354, 4.064, 23.011], [2.293, 6.548, 13.634], [2.497, 4.734, 16.043], [3.56, 2.215, 16.392], [5.607, 8.196, 22.725], [9.335, 1.27, 18.495], [2.103, 5.476, 22.53], [8.988, 3.942, 18.802], [0.588, 8.225, 19.292], [7.352, 2.622, 24.538], [7.354, 9.313, 23.006], [9.101, 2.95, 22.722], [9.024, 5.427, 20.311], [9.103, 8.196, 22.722], [0.353, 9.312, 23.007], [7.348, 0.18, 24.48], [0.242, 4.198, 20.859], [7.276, 8.152, 19.335], [9.171, 9.13, 19.185], [9.1, 1.476, 24.108], [5.602, 2.95, 22.724], [2.132, 0.44, 20.358], [5.605, 5.478, 22.532], [5.91, 4.035, 18.913], [7.328, 9.572, 20.91], [0.274, 2.83, 18.88], [0.478, 9.567, 20.894], [3.856, 0.177, 24.479], [2.106, 2.947, 22.719], [0.354, 2.62, 24.531], [9.128, 0.307, 20.322], [5.601, 0.227, 22.52], [3.854, 7.871, 24.536], [7.448, 6.704, 20.705], [2.104, 8.197, 22.722], [2.058, 1.701, 18.691], [5.606, 6.726, 24.119], [7.309, 1.507, 20.083], [9.41, 0.893, 16.365], [5.602, 1.472, 24.109], [9.455, 9.393, 16.369], [3.984, 1.654, 20.291], [0.346, 0.179, 24.479], [5.626, 0.41, 20.403], [5.322, 7.053, 19.456], [1.923, 5.421, 20.387], [8.455, 1.874, 14.722], [0.203, 6.688, 20.484], [6.834, 3.418, 16.384], [7.351, 5.43, 24.496], [9.103, 6.727, 24.118], [3.851, 2.619, 24.538], [3.854, 4.063, 23.013], [2.101, 0.224, 22.526], [2.5, 7.094, 19.434], [3.854, 5.429, 24.488], [3.827, 4.63, 20.81], [2.104, 6.836, 15.715], [5.67, 9.571, 18.946], [0.525, 7.425, 17.406], [10.029, 1.665, 12.618], [7.294, 9.087, 12.881], [2.137, 9.552, 18.846], [0.208, 0.468, 14.541], [2.024, 2.978, 15.217], [5.756, 1.446, 15.921], [5.355, 1.597, 18.015], [9.145, 7.391, 16.542], [0.326, 1.524, 20.505], [8.084, 6.434, 12.96], [9.254, 5.13, 10.693], [0.43, 6.655, 12.842], [7.426, 4.227, 20.963], [0.18, 6.28, 15.091], [4.451, 7.998, 16.918], [6.496, 7.496, 14.932], [0.113, 2.488, 16.795], [7.967, 3.851, 14.527], [7.068, 8.176, 17.251], [8.687, 6.689, 18.539], [3.74, 2.928, 18.496]]}, "structure_after_r2SCAN": {"cell_angstrom": [10.5, 10.5, 30.0], "elements": "O O Si O O O O Si O O O Si O O O Si O Si Si O O O O O O O Si O Si Si O O O Si O O Si O Si O Si O O O O Si O O Si O Si O O O O Si O O Si O O Si Si O O Si Si O Si Si O O O Hf O Hf O Hf Hf Hf Hf Hf O O O O O Hf O O O O O O O Hf O Hf O Hf O Hf O O Hf O Hf O Hf O O O Hf O O O O Hf O O O O O Hf O Hf Hf O O O Hf O Hf O O O O Hf O Hf O O O O Po O O Po O O O Po Po O Po O O O Po O O O O O Po O O Po", "tags": "011101100111100111110100110110010101000001100110000011000111101100001101111222121222221211121211222122211122121111222122121211211211111122222121111111111111111111111111", "positions_angstrom": [[8.967, 6.445, 8.502], [6.315, 3.376, 13.401], [2.877, 3.092, 12.116], [4.777, 6.774, 10.059], [9.405, 0.626, 8.388], [5.713, 7.045, 12.54], [10.379, 8.284, 13.465], [9.169, 3.607, 6.633], [5.308, 5.463, 5.674], [5.835, 9.59, 15.752], [5.911, 8.921, 10.652], [7.009, 7.533, 13.344], [1.3, 7.672, 11.159], [7.286, 8.563, 8.266], [1.901, 3.538, 7.915], [2.298, 8.928, 11.39], [8.007, 0.096, 10.77], [2.097, 4.348, 9.332], [9.386, 10.481, 9.852], [2.643, 9.64, 9.996], [4.008, 9.13, 7.755], [3.71, 4.6, 9.297], [6.119, 5.39, 8.107], [0.86, 5.498, 9.176], [5.65, 0.501, 11.936], [2.067, 3.784, 18.741], [3.455, 10.267, 8.75], [6.663, 4.933, 11.267], [1.054, 9.319, 13.997], [6.698, 5.622, 6.555], [3.082, 10.198, 5.593], [-0.014, 0.812, 10.676], [2.336, 0.606, 7.926], [6.779, 9.91, 11.573], [7.866, 4.524, 6.208], [3.376, 1.714, 11.363], [9.377, 0.523, 6.761], [7.292, 7.122, 6.2], [1.704, 3.716, 6.312], [3.676, 7.601, 5.459], [1.979, 0.696, 6.332], [1.735, 9.879, 12.595], [2.047, 8.544, 14.978], [3.804, 6.419, 7.639], [4.608, 0.813, 9.273], [6.059, 8.084, 16.243], [4.158, 4.226, 11.949], [8.884, 2.026, 6.309], [8.414, 7.812, 9.176], [9.402, 3.874, 8.218], [4.685, 5.792, 8.83], [0.396, 0.261, 6.184], [1.896, 3.76, 10.836], [3.527, 2.797, 13.698], [2.661, 4.949, 5.75], [9.754, 5.168, 9.123], [0.123, 4.007, 5.951], [3.693, 8.366, 11.955], [5.707, 3.802, 11.904], [1.277, 2.692, 12.936], [7.767, 7.232, 10.546], [7.172, 8.71, 6.632], [7.949, 5.839, 11.33], [5.816, 2.664, 10.748], [8.358, 9.813, 6.263], [4.127, 9.036, 6.138], [3.829, 6.07, 6.056], [2.122, 2.226, 5.756], [4.992, 7.751, 11.279], [4.836, 1.384, 10.792], [5.762, 9.239, 5.966], [9.564, 8.871, 9.6], [9.016, 3.249, 12.591], [7.654, 2.247, 18.486], [7.755, 0.802, 16.936], [4.147, 8.744, 22.976], [0.645, 4.863, 24.456], [2.394, 0.907, 24.079], [4.201, 7.905, 18.872], [7.642, 3.5, 22.986], [6.057, 4.85, 20.412], [2.395, 6.16, 24.084], [9.385, 4.91, 22.504], [7.647, 7.308, 24.511], [9.382, -0.341, 22.493], [0.644, 7.306, 24.507], [4.128, 9.004, 20.801], [0.644, 3.497, 22.981], [2.355, 6.188, 13.404], [2.275, 4.337, 15.836], [3.897, 2.071, 16.463], [5.897, 7.63, 22.695], [9.611, 0.798, 18.502], [2.394, 4.909, 22.501], [9.279, 3.457, 18.775], [0.85, 7.69, 19.235], [7.642, 2.055, 24.508], [7.644, 8.746, 22.976], [9.391, 2.384, 22.692], [9.305, 4.918, 20.279], [9.394, 7.63, 22.692], [0.643, 8.745, 22.978], [7.639, -0.387, 24.45], [0.54, 3.658, 20.802], [7.534, 7.63, 19.323], [9.449, 8.64, 19.123], [9.39, 0.909, 24.078], [5.893, 2.383, 22.695], [2.408, -0.106, 20.344], [5.896, 4.912, 22.502], [6.186, 3.607, 18.852], [7.61, 9.038, 20.871], [0.572, 2.316, 18.898], [0.755, 9.004, 20.852], [4.146, -0.39, 24.449], [2.396, 2.38, 22.689], [0.645, 2.053, 24.502], [9.415, -0.226, 20.298], [5.892, -0.34, 22.491], [4.145, 7.304, 24.506], [7.723, 6.178, 20.697], [2.395, 7.63, 22.692], [2.364, 1.191, 18.704], [5.896, 6.159, 24.089], [7.576, 0.989, 20.082], [9.679, 0.551, 16.334], [5.892, 0.906, 24.079], [9.639, 9.03, 16.332], [4.252, 1.093, 20.363], [0.636, -0.388, 24.449], [5.889, -0.129, 20.403], [5.602, 6.54, 19.43], [2.204, 4.909, 20.371], [8.803, 1.705, 14.708], [0.486, 6.154, 20.443], [6.972, 3.122, 16.254], [7.641, 4.863, 24.466], [9.393, 6.16, 24.088], [4.141, 2.052, 24.508], [4.145, 3.496, 22.983], [2.392, -0.343, 22.496], [2.758, 6.557, 19.383], [4.144, 4.862, 24.458], [4.116, 4.072, 20.756], [2.21, 6.442, 15.489], [5.917, 9.072, 18.924], [0.782, 7.009, 17.295], [10.138, 1.539, 12.633], [7.337, 9.073, 12.886], [2.397, 9.028, 18.814], [0.437, 0.182, 14.635], [2.243, 2.465, 15.226], [5.928, 1.159, 15.956], [5.64, 1.184, 18.042], [9.358, 7.047, 16.519], [0.61, 0.979, 20.51], [8.169, 6.394, 12.895], [9.24, 5.1, 10.679], [0.509, 6.496, 12.662], [7.709, 3.682, 20.91], [0.255, 6.067, 14.904], [4.667, 7.555, 16.897], [6.723, 7.312, 14.909], [0.43, 2.052, 16.817], [8.028, 3.592, 14.483], [7.287, 7.733, 17.257], [8.982, 6.225, 18.521], [4.008, 2.478, 18.636]]}, "run_times": ["melt and quench of 2 cells with the learned potential PET-MAD, 64 runs (168 atoms): 2,073 to 5,626 s each on 4 vCPUs (AMD EPYC, Intel Xeon).", "r²SCAN relaxation, 128 runs (168 atoms): 518 to 2,267 s each on 16 vCPUs (AMD EPYC, Intel Xeon).", "HSE06 single point, 4 runs (168 atoms): 678 to 897 s each on 16 vCPUs (AMD EPYC)."]}